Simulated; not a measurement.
{"formula": "Cs2Sc2PaTe6", "space_group": "C2/m", "property": "effective masses", "method": {"name": "r²SCAN+rVV10 without spin–orbit coupling or phonons, as the bare bands' conductivity masses, averaged over each edge's carriers at 300 K", "program": "The DFT code and BoltzTraP2 26.3.1", "known_error": "We have no test on magnets or on bands as narrow as its holes', whose masses depend strongly on the functional, and whose real carriers often hop as small polarons."}, "notes": ["A carrier's mass is the harmonic mean over directions.", "The distance to the next band is the least at one k-point, among the states within 0.1 eV of the edge.", "A density-of-states mass is that of one band with both spins which would hold as many carriers.", "The moments are held in their order, which a real crystal may have lost at 300 K. Another order, even of nearly the same energy, can halve or double a heavy mass.", "Values are capped at 50 mₑ. A heavier mass is only rough, and the interpolation's noise can make it far too light.", "In reality an actinide's 5f bands are much changed by spin–orbit coupling and by correlation, which are left out, so the figures for any edge that is made of them are only a rough guide.", "Coordinates of k are in the reciprocal axes of the conventional cell.", "The remaining notes are on the crystal's structure and ground state.", "Few compounds of Pa have been made, so a missing competing phase is likelier than usual.", "A partly filled 5f shell has several states in r²SCAN, and a calculation can end in one that is up to 0.1 eV per atom above the lowest, with another gap and another ranking of the magnetic orders.", "With moments on an open 5f shell, the gap in r²SCAN+rVV10 was typically one to two thirds of HSE06's in our tests, both without spin–orbit coupling, which may narrow them.", "With spin–orbit coupling a gap in r²SCAN+rVV10 is usually too narrow, so it needn't be nearer the real one than the gap without.", "r²SCAN+rVV10 can choose the wrong magnetic order, or give one to a crystal that really has none."], "caution": "Some of these results are doubtful; see the notes after them.", "structure": {"cell": {"a": 7.429, "b": 12.929, "c": 9.363, "beta": 104.87}, "sites": [["Cs", "4g", 0, 0.1626, 0], ["Sc", "4h", 0, 0.3326, 0.5], ["Pa", "2c", 0, 0, 0.5], ["Te", "4i", 0.2892, 0, 0.3142], ["Te", "8j", 0.2343, 0.172, 0.6857]], "relaxed_in": "r²SCAN+rVV10", "starting_structure": "a calculated one from the Alexandria database"}, "values": {"electron_mass_mₑ": 1.3, "electron_masses_by_direction_mₑ": {"at 2° from a": 0.94, "along b": 1.3, "at 2° from the normal to the ab plane": 2.1}, "electron_density_of_states_mass_mₑ": 1.7, "effective_density_of_conduction_states_at_300_K_per_cm3": 5.5e+19, "conduction_bottom_at": "zone-boundary point k = (0.5, 0.5, −0.5)", "distance_to_the_next_conduction_band_of_its_spin_eV": 0.02, "distance_to_the_conduction_bottom_of_the_other_spin_eV": 0.08, "hole_mass_mₑ": "over 50", "hole_masses_by_direction_mₑ": {"along a": "over 50", "along b": "over 50", "normal to the ab plane": "over 50"}, "hole_density_of_states_mass_mₑ": 16, "effective_density_of_valence_states_at_300_K_per_cm3": 1.6e+21, "valence_top_at": "Γ", "distance_to_the_next_valence_band_of_its_spin_eV": 0.89, "distance_to_the_valence_top_of_the_other_spin_eV": 0.77}, "ground_state": {"method": "r²SCAN+rVV10", "program": "dft", "energy_above_hull_meV_per_atom": 7, "magnetic_order": "ferromagnetic", "kind_of_order_is_decided_in_this_method": false}, "notes_on_the_results": {"notes": ["Holes, whose edge lies at Γ: 96 mₑ along a, 130 along b and 2700 normal to the ab plane, with a harmonic mean of 160. Their density-of-states mass, that of one band with both spins which would hold as many carriers as all their valleys do, is 16.0 mₑ. At the edge's own wavevector, the next band of its spin lies 0.89 eV lower. Among the states within 0.1 eV of the edge, that vertical distance is no smaller. The other spin's edge lies about 0.77 eV lower.", "HSE06 puts the valence top in the other spin, so the holes' masses may differ from these.", "The gap of these bands, 0.55 eV, is well under HSE06's, 1.69, so their edges may be other states than the real ones, or have other shapes.", "The remaining notes are on the crystal's structure and ground state.", "The ground state's moments on protactinium are the spins alone, without the orbital moments that spin–orbit coupling brings. The real moments on protactinium, and their order, may be quite different, or they may vanish.", "The magnetic order is undecided, since the lowest states are too close to rank with confidence."]}, "run_times": {"this_property": ["r²SCAN+rVV10 single point with band energies, 6 runs (11 atoms, 80 k-points, spin-polarised): from 36 s (bands at 39 k-points) to 2.8 min (bands at 263 k-points) on 16 vCPUs (Intel Xeon), summing to 10 min.", "BoltzTraP2, band interpolation and Boltzmann transport (11 atoms, 9 bands, 613 irreducible k-points): 22 s on 4 vCPUs (AMD EPYC).", "Together these used 2.7 vCPU-hours."]}}